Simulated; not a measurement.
{"subject": "Diffusion of one Mg adatom at an A step (with a square microfacet) of Os(0001)", "series": ["Adatoms at an A step (with a square microfacet) of Os(0001), in which the adatom changes", "Mg adatoms at an A step (with a square microfacet) of metals' close-packed faces, in which the substrate's metal changes"], "substrate": "The cell has Os₁₀₈ and one adatom, in 8.19 × 19.40 Å at 90°, and is 24.6 Å high. It was cut from the hcp crystal (a = 2.731 Å in r²SCAN+rVV10, and r²SCAN+rVV10's c/a of 1.578), with close-packed rows along x, and its lowest 54 atoms are held. The slab is the vicinal (1 0 -1 8) face, whose straight steps have no kinks and lie only four or five rows apart. The clean slab was relaxed in each semilocal method, also from one random shake, which found nothing lower by over 0.02 eV. No other reconstruction was tried, whatever the real face does.", "method": {"r²SCAN+rVV10": "Plane-wave PAW in the DFT code, with a cutoff of 570 eV (the middle of a smooth one), 4 × 2 k-points shifted off Γ, Gaussian smearing of 0.15 eV extrapolated to zero, and a dipole correction. Sites and saddles were run without spin, unless a test of each found a lower magnetic state. Each site and saddle is converged to 0.03 eV/Å on DFT's own forces, and each saddle's DFT curvature along its path is negative or nearly zero, unless a doubt says otherwise. Forces had an SCF tolerance of 1e-6 eV an atom, which is looser than the default. Each energy had the default, and the program's search for lower electronic states.", "PBEsol": "Converged in the same way at its own lattice constant (-0.1%), with a cutoff of 420 eV. Its points began at r²SCAN+rVV10's, and it had no search of its own for other sites or paths.", "RPBE": "Converged in the same way at its own lattice constant (+1.2%), with a cutoff of 420 eV. Its points began at r²SCAN+rVV10's, and it had no search of its own for other sites or paths.", "search": "The learned potential PET-MAD-S v1.6.0, corrected to this case's 45 r²SCAN+rVV10 points, proposed the structures. From 18 unlike places it found 5 sites and traced 3 paths between sites, and 3 exchanges with one surface atom, of which DFT followed the lowest if it came within about 0.6 eV of the hops. Every energy here is DFT's, but which sites a saddle joins, and the stability of each point in other directions, rest on that corrected potential. An exchange that DFT didn't follow can still end far below the adatom's lowest site.", "left_out": "The energies have no zero-point or thermal part, and no spin–orbit coupling. The cell is neutral, and the surface has no defects but those named."}, "known_errors": ["Against 5 measured barriers along steps, r²SCAN+rVV10's median error is 35% (0.27 eV), and against 10 measured Ehrlich–Schwoebel barriers it is 0.15 eV (120% of their mean size), with 0.68 eV the worst. PBEsol's are 39% and 136%, and RPBE's 30% and 98%. Always guessing the median measured value would err by 18% and 0.05 eV (44%), so both miss our marks. It was noticed afterwards that one measured descent probably counts from a trap at the step's brink. Counted so, r²SCAN+rVV10's median error falls to 0.10 eV (85%), which still misses. Real steps have kinks, at which descent can be easier. On flat faces, mostly of metals, r²SCAN+rVV10's barriers have a median error of 26% against 87 measurements, which misses our mark of 20%.", "Against 26 measured adsorption energies of metal atoms, nearly all on metals, r²SCAN+rVV10's median error is 26% (0.53 eV; always guessing the measured median gives 15%), and it binds too strongly in 21. That misses our mark of 10%.", "A harder search from other starts, begun on another potential, was made for 7 random cases of this sort (1 slower one had not ended, and may do worse). It changed none of 27 barriers by over 0.03 eV, and 1 more had a value in only one of the searches. Rearranged structures are only met by chance, and it met one over 0.1 eV below the usual search's lowest in none of those cases.", "In 4 random cases at steps, one more layer with a finer k-mesh and more vacuum changed barriers by a mean of 0.02 eV (4% of their mean size) and at most 0.05 eV, and adsorption energies by a mean of 0.01 eV (1% or less of their mean size) and at most 0.01 eV. It changed one case's Ehrlich–Schwoebel barriers by more, from +0.09 to -0.06 eV by a hop, and from -0.07 to -0.16 by exchange. Wider terraces weren't tried. "], "meanings": "An adsorption energy is from the clean slab and the free atom, and is negative where the atom binds. The terrace's hop runs along the step, between the first and second rows behind the edge's own. A barrier for descending counts from the lowest site at the brink, or from the terrace's if the brink has none. An Ehrlich–Schwoebel barrier is the descent's saddle less that of the terrace's hop. In an exchange the adatom takes the place of an atom of the edge, and pushes it out to the step's foot. Exchange on the terrace and along the foot isn't covered, though on some (100) faces it is the terrace's easier move.", "energies_eV": {"barrier for hopping on the terrace": {"r²SCAN+rVV10": 0.08, "PBEsol": 0.074, "RPBE": 0.069}, "barrier for hopping along the step's foot": {"r²SCAN+rVV10": 0.397, "PBEsol": 0.379, "RPBE": 0.368}, "barrier for descending by a hop": {"r²SCAN+rVV10": 0.127, "PBEsol": 0.146, "RPBE": 0.1}, "adsorption energy at the step's foot": {"r²SCAN+rVV10": -3.68, "PBEsol": -3.5, "RPBE": -2.836}}, "agreement_between_methods": ["The barrier for hopping along the step's foot spans 0.029 eV among these 3 methods, or 8% of their mean size.", "The adsorption energy at the step's foot spans 0.844 eV among these 3 methods, or 25% of their mean size.", "They agree on the sign of each energy that more than one of them gives."], "rates_per_second": {"about": "At 25, 100, 250 and 400 °C, for crossing one copy of that saddle from the site that its barrier counts from, by transition-state theory with no tunnelling or recrossing. Every method takes r²SCAN+rVV10's prefactors, which treat the adatom alone, on a held slab, as a quantum harmonic oscillator. The prefactors haven't been checked against measurements, and an error of 0.1 eV in a barrier changes a rate 49-fold at 25 °C and 5.6-fold at 400 °C.", "hopping on the terrace": {"prefactor": "2.6e12, 2.6e12, 2.6e12, 2.6e12 (from vibrations of 3.3, 3.7 and 8.8 THz at the site, and 4.7 and 8.8 THz across the saddle)", "note": "The barrier is under 3 kT from 25 °C in PBEsol and RPBE, and from 100 °C in r²SCAN+rVV10. The motion is then no longer by separate hops, and the rate is only a scale.", "r²SCAN+rVV10": "1.2e11, 2.1e11, 4.4e11, 6.5e11", "PBEsol": "1.5e11, 2.6e11, 5.0e11, 7.2e11", "RPBE": "1.8e11, 3.0e11, 5.6e11, 7.9e11", "fastest_over_slowest": "1.5, 1.4, 1.3, 1.2"}, "hopping along the step's foot": {"prefactor": "5.2e12, 5.1e12, 5.1e12, 5.1e12 (from vibrations of 4.3, 5.8 and 7.8 THz at the site, and 4.5 and 8.5 THz across the saddle)", "r²SCAN+rVV10": "1.0e6, 2.2e7, 7.7e8, 5.4e9", "PBEsol": "2.0e6, 3.9e7, 1.1e9, 7.4e9", "RPBE": "3.1e6, 5.5e7, 1.5e9, 9.0e9", "fastest_over_slowest": "3.1, 2.5, 1.9, 1.6"}, "descending by a hop": {"prefactor": "2.6e12, 2.6e12, 2.6e12, 2.6e12 (from vibrations of 3.1, 3.2 and 8.4 THz at the site, and 4.0 and 8.0 THz across the saddle)", "note": "The barrier is under 3 kT from 250 °C in r²SCAN+rVV10 and RPBE, and from 400 °C in PBEsol. The motion is then no longer by separate hops, and the rate is only a scale.", "r²SCAN+rVV10": "1.8e10, 5.0e10, 1.5e11, 2.9e11", "PBEsol": "8.8e9, 2.7e10, 1.0e11, 2.1e11", "RPBE": "5.3e10, 1.1e11, 2.8e11, 4.6e11", "fastest_over_slowest": "6, 4.2, 2.8, 2.2"}}, "sites_and_saddles_in_r²SCAN+rVV10": {"terrace site": {"nearest_neighbours_A": "1 Os at 2.67, 2 Os at 2.71", "distance_beyond_the_edge's_row_A": -3.05, "height_over_the_edge's_row_A": 2.17, "most_displaced_atom_of_the_slab": "Os, by 0.04 Å", "adatom's_Bader_charge_e": 1.32, "adatom's_Hirshfeld_moment_muB": 0.01, "cell's_moment_muB": 1.47, "change_in_the_work_function_eV": -0.63, "atoms_around_the_adatom_A": "Mg 0.00 0.00 0.00; Os 0.00 -1.09 -2.43; Os -1.40 1.32 -1.90; Os 1.40 1.32 -1.90; Os 0.00 3.49 -1.45; Os 2.74 -1.04 -2.43; Os -2.73 -1.04 -2.43"}, "saddle on the terrace": {"energy_over_the_terrace_site_eV": 0.08, "nearest_neighbours_A": "1 Os at 2.60, 1 Os at 2.63", "distance_beyond_the_edge's_row_A": -3.44, "height_over_the_edge's_row_A": 2.21, "most_displaced_atom_of_the_slab": "Os, by 0.07 Å", "adatom's_Bader_charge_e": 1.3, "adatom's_Hirshfeld_moment_muB": 0.01, "cell's_moment_muB": 1.49, "change_in_the_work_function_eV": -0.64, "adatom's_rough_share_of_the_motion_along_the_path": 0.99, "atoms_around_the_adatom_A": "Mg 0.00 0.00 0.00; Os 0.76 -0.70 -2.39; Os -0.67 1.74 -1.85; Os -2.00 -0.66 -2.36; Os 2.09 1.68 -1.85; Os -0.63 -2.93 -2.90; Os 0.73 3.88 -1.39; Os -3.38 1.68 -1.86"}, "site at the brink": {"energy_over_the_terrace_site_eV": 0.201, "nearest_neighbours_A": "1 Os at 2.71, 2 Os at 2.72", "distance_beyond_the_edge's_row_A": -0.68, "height_over_the_edge's_row_A": 2.23, "most_displaced_atom_of_the_slab": "Os, by 0.04 Å", "adatom's_Bader_charge_e": 1.23, "adatom's_Hirshfeld_moment_muB": 0.0, "change_in_the_work_function_eV": -0.67, "atoms_around_the_adatom_A": "Mg 0.00 0.00 0.00; Os 0.00 -1.04 -2.50; Os 1.39 1.18 -2.02; Os -1.39 1.18 -2.02; Os 2.72 -0.99 -2.50; Os -2.73 -0.99 -2.50"}, "saddle of the descent by a hop": {"energy_over_the_terrace_site_eV": 0.328, "nearest_neighbours_A": "2 Os at 2.65", "distance_beyond_the_edge's_row_A": 0.6, "height_over_the_edge's_row_A": 2.19, "most_displaced_atom_of_the_slab": "Os, by 0.04 Å", "adatom's_Bader_charge_e": 1.11, "adatom's_Hirshfeld_moment_muB": 0.0, "change_in_the_work_function_eV": -0.69, "adatom's_rough_share_of_the_motion_along_the_path": 1.0, "atoms_around_the_adatom_A": "Mg 0.00 0.00 0.00; Os 1.40 -0.11 -2.25; Os -1.41 -0.11 -2.25; Os 0.00 -2.24 -2.73; Os 0.00 -0.26 -4.42; Os 2.73 -2.27 -2.74; Os -2.73 -2.27 -2.74"}, "site at the step's foot": {"nearest_neighbours_A": "2 Os at 2.78, 2 Os at 2.83, 1 Os at 2.85", "distance_beyond_the_edge's_row_A": 2.46, "height_over_the_edge's_row_A": 0.24, "most_displaced_atom_of_the_slab": "Os, by 0.03 Å", "adatom's_Bader_charge_e": 1.46, "adatom's_Hirshfeld_moment_muB": 0.0, "change_in_the_work_function_eV": -0.27, "atoms_around_the_adatom_A": "Mg 0.00 0.00 0.00; Os -1.39 -0.19 -2.40; Os 1.39 -0.19 -2.40; Os -1.37 -2.36 -0.76; Os 1.37 -2.36 -0.76; Os 0.00 2.10 -1.92; Os 0.00 -2.52 -2.92; Os -2.73 2.09 -1.94; Os 2.73 2.09 -1.94"}, "saddle along the step's foot": {"energy_over_the_terrace_site_eV": -0.596, "nearest_neighbours_A": "1 Os at 2.61, 1 Os at 2.77, 2 Os at 3.02", "distance_beyond_the_edge's_row_A": 2.75, "height_over_the_edge's_row_A": 0.26, "most_displaced_atom_of_the_slab": "Os, by 0.10 Å", "adatom's_Bader_charge_e": 1.42, "adatom's_Hirshfeld_moment_muB": 0.0, "change_in_the_work_function_eV": -0.32, "adatom's_rough_share_of_the_motion_along_the_path": 0.99, "atoms_around_the_adatom_A": "Mg 0.00 0.00 0.00; Os 0.00 -0.50 -2.56; Os 0.00 -2.64 -0.84; Os -1.37 1.80 -2.01; Os 1.37 1.80 -2.01; Os -2.73 -0.46 -2.47; Os 2.73 -0.46 -2.47; Os -2.72 -2.61 -0.85; Os 2.72 -2.61 -0.85"}}, "clean_surface": {"work_function_eV": {"r²SCAN+rVV10": 5.12, "PBEsol": 5.11, "RPBE": 4.85}}, "free_atom": {"moment_muB": {"r²SCAN+rVV10": 0.0, "PBEsol": 0.0, "RPBE": 0.0}}, "run_times": ["r²SCAN+rVV10 relaxation of a bulk metal in the DFT code (2 atoms): 18 s on 8 vCPUs (AMD EPYC).", "r²SCAN+rVV10 relaxation of a clean slab (108 atoms): 120 s on one H100.", "search for sites and paths on the learned potential PET-MAD-S v1.6.0 (109 atoms): 336 s on 8 vCPUs (AMD EPYC).", "r²SCAN+rVV10 single points that steer the search in the DFT code, 4 runs (109 atoms): 13 to 27 s each on one H100.", "search for sites and paths on the learned potential PET-MAD-S v1.6.0, corrected to the DFT points so far, 6 runs (109 atoms): 155 to 407 s each on 8 vCPUs (AMD EPYC, Intel Xeon).", "r²SCAN+rVV10 points that settle a minimum, and its search for lower states, in the DFT code, 6 runs (109 atoms): 95 to 264 s each on one H100.", "r²SCAN+rVV10 points that settle a saddle, and its search for lower states, in the DFT code, 4 runs (109 atoms): 133 to 230 s each on one H100.", "r²SCAN+rVV10 single point of a clean slab, with the search for lower states, in the DFT code (108 atoms): 113 s on one H100.", "r²SCAN+rVV10 states of a free atom in the DFT code (1 atoms): 65 s on 8 vCPUs (AMD EPYC).", "r²SCAN+rVV10 single points for the adatom's vibrations in the DFT code, 6 runs (109 atoms): 36 to 87 s each on one H100.", "PBEsol relaxation of a bulk metal in the DFT code (2 atoms): 9 s on 8 vCPUs (AMD EPYC).", "PBEsol relaxation of a clean slab, 2 runs (108 atoms): 11 to 28 s each on one H100.", "PBEsol single point of a clean slab, with the search for lower states, in the DFT code (108 atoms): 26 s on one H100.", "PBEsol states of a free atom in the DFT code (1 atoms): 6 s on 8 vCPUs (AMD EPYC).", "PBEsol points that settle a saddle, and its search for lower states, in the DFT code, 3 runs (109 atoms): 39 to 50 s each on one H100.", "PBEsol points that settle a minimum, and its search for lower states, in the DFT code, 3 runs (109 atoms): 33 to 39 s each on one H100.", "RPBE relaxation of a bulk metal in the DFT code (2 atoms): 9 s on 8 vCPUs (AMD EPYC).", "RPBE relaxation of a clean slab, 2 runs (108 atoms): 13 to 44 s each on one H100.", "RPBE single point of a clean slab, with the search for lower states, in the DFT code (108 atoms): 28 s on one H100.", "RPBE states of a free atom in the DFT code (1 atoms): 7 s on 8 vCPUs (AMD EPYC).", "RPBE points that settle a saddle, and its search for lower states, in the DFT code, 3 runs (109 atoms): 36 to 48 s each on one H100.", "RPBE points that settle a minimum, and its search for lower states, in the DFT code, 3 runs (109 atoms): 33 to 51 s each on one H100."]}